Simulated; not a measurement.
{"formula": "Ba3Sr2Ti5O15", "space_group": "C2/m", "property": "a calculation that gave no result", "of": "the paramagnet's gap, local moments and mass enhancement, from its d electrons' repulsion", "method": {"name": "DFT+DMFT, starting from the crystal as relaxed in r²SCAN", "program": "Quantum ESPRESSO 7.5", "settings": {"double_counting": "following", "kelvin": 600, "anion_u": true}, "in_general": "Dynamical mean-field theory solves open d shells' density–density repulsion by quantum Monte Carlo, without magnetic order, spin–orbit coupling or correlations between atoms. It starts from DFT, with a fixed U lowering anions' p levels. U is from linear response (±0.5 eV), and J 70% of the atom's. Gaps are mostly within 1 eV of measurement (Fe₂O₃'s is nearly doubled), γ within about threefold. Some Mott insulators stay metallic. Its bands are r²SCAN's, or PBEsol's if that loop fails, lets a d count run away or loses a high spin. In our tests its gaps on r²SCAN's and PBEsol's bands differed by up to about 0.8 eV, either way. On r²SCAN's its γ was lower in 9 of 10 metals, typically by 15%, and so further below measurement in 8. On r²SCAN's bands over a third of the high-spin oxides of Mn, Fe and Co didn't settle, and so got no values. On PBEsol's, the fluoride MnF₂'s gap is 2 to 4 eV too narrow. Quantum ESPRESSO gives the bands and U. TRIQS gives the orbitals and lattice sums, and w2dynamics the Monte Carlo, which TRIQS repeats. Our own scripts run the loop, fit the self-energy, and derive gaps, masses and γ.", "caveats": ["The real crystal has Ba and Sr at random. This is an ordered model of it, in a supercell of five formula units, which isn't cubic."]}, "notes": ["Its times may leave out other runs that it had begun."], "structure": {"cell": {"a": 16.79, "b": 5.602, "c": 6.861, "beta": 105.8}, "sites": [["Ba", "2a", 0, 0, 0], ["Ba", "4i", 0.4002, 0, 0.6016], ["Sr", "4i", 0.1997, 0, 0.8006], ["Ti", "2c", 0, 0, 0.5], ["Ti", "4i", 0.2011, 0, 0.2999], ["Ti", "4i", 0.3978, 0, 0.0995], ["O", "2b", 0, 0.5, 0], ["O", "4f", 0.25, 0.25, 0.5], ["O", "4i", 0.1006, 0, 0.3996], ["O", "4i", 0.2994, 0, 0.1989], ["O", "8j", 0.0523, 0.2475, 0.7002], ["O", "8j", 0.1533, 0.2504, 0.0971]], "relaxed_in": "r²SCAN", "starting_structure": "a guess, made by putting Sr on some of the Ba sites of a supercell of BaTiO3"}, "notes_on_the_results": {"notes": ["In PBEsol without spin, the d shells of Ti1, Ti2 and Ti3 have under 0.25 states in the nearest 1.5 eV of the filled bands or of the empty ones. That is this method's cut-off, so it finds no open shell to correlate."]}, "run_times": {"this_calculation": ["Quantum ESPRESSO, PBEsol ground state with its orbital projections (25 atoms): 91 s on 16 vCPUs (AMD EPYC)."]}}